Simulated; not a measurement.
{"formula": "RbK5O3", "space_group": "C2/m", "property": "electric field gradients and quadrupole couplings", "method": {"name": "r²SCAN+rVV10", "program": "dft", "known_error": "In our tests on 74 crystals, 83 quadrupole couplings of various elements lay typically 10% from the measured ones, and within 25% four times in five, though small ones can be far off."}, "notes": ["The gradients are for atoms at rest. Vzz is the tensor's principal value of largest size. A coupling is the size of eQVzz/h, for the isotope's tabulated quadrupole moment Q (Stone, IAEA, INDC(NDS)-0833, 2021). A site's number counts its element's sites in the structure's order."], "caution": "Some of these results are doubtful; see the notes after them.", "values": {"sites": {"Rb": {"Vzz_1e21_V_per_m2": 15.7, "asymmetry": 0.52, "isotope": "87Rb", "quadrupole_coupling_size_MHz": 50.8, "highest_NQR_line_MHz": 26.5}, "K1": {"Vzz_1e21_V_per_m2": 7.6, "asymmetry": 0.36, "Vzz_axis": "at 90° to its shortest bond (to O)", "isotope": "39K", "quadrupole_coupling_size_MHz": 11.1, "highest_NQR_line_MHz": 5.65}, "K2": {"Vzz_1e21_V_per_m2": 7.11, "asymmetry": 0.33, "Vzz_axis": "along b", "isotope": "39K", "quadrupole_coupling_size_MHz": 10.4, "highest_NQR_line_MHz": 5.28}, "K3": {"Vzz_1e21_V_per_m2": 7.11, "asymmetry": 0.36, "Vzz_axis": "along b", "isotope": "39K", "quadrupole_coupling_size_MHz": 10.4, "highest_NQR_line_MHz": 5.3}, "K4": {"Vzz_1e21_V_per_m2": 7.05, "asymmetry": 0.31, "Vzz_axis": "at 88° to its shortest bond (to O)", "isotope": "39K", "quadrupole_coupling_size_MHz": 10.3, "highest_NQR_line_MHz": 5.22}, "O1": {"Vzz_1e21_V_per_m2": 2.31, "asymmetry": 0.98, "isotope": "17O", "quadrupole_coupling_size_MHz": 1.43, "highest_NQR_line_MHz": 0.379}, "O2": {"Vzz_1e21_V_per_m2": -2.67, "asymmetry": 0.91, "isotope": "17O", "quadrupole_coupling_size_MHz": 1.65, "highest_NQR_line_MHz": 0.443}, "O3": {"Vzz_1e21_V_per_m2": 2.5, "asymmetry": 0.96, "isotope": "17O", "quadrupole_coupling_size_MHz": 1.55, "highest_NQR_line_MHz": 0.413}, "O4": {"Vzz_1e21_V_per_m2": 2.65, "asymmetry": 0.91, "isotope": "17O", "quadrupole_coupling_size_MHz": 1.64, "highest_NQR_line_MHz": 0.44}}}, "structure": {"cell": {"a": 12.072, "b": 8.429, "c": 9.663, "beta": 109.56}, "sites": [["Rb", "4i", 0.2339, 0, 0.0435], ["K", "4g", 0, 0.3104, 0], ["K", "4i", 0.097, 0, 0.2905], ["K", "4i", 0.4461, 0, 0.6284], ["K", "8j", 0.175, 0.187, 0.6521], ["O", "2a", 0, 0, 0], ["O", "2c", 0, 0, 0.5], ["O", "4i", 0.3268, 0, 0.3479], ["O", "4i", 0.34, 0, 0.8262]], "relaxed_in": "r²SCAN+rVV10", "starting_structure": "a calculated one from the Alexandria database"}, "ground_state": {"method": "r²SCAN+rVV10", "program": "dft", "energy_above_hull_meV_per_atom": 91, "magnetic_order": "none"}, "notes_on_the_results": {"notes": ["Where the asymmetry is near 1, Vzz's sign and axis say little.", "The remaining notes are on the crystal's structure and ground state.", "At its size, the gap in r²SCAN+rVV10 is typically 20 to 40% too narrow, by our tests, and can be under half the real one."]}, "run_times": {"this_property": ["r²SCAN+rVV10 single point with electric field gradients (18 atoms, 84 k-points): 17 s on 16 vCPUs (Intel Xeon)."]}}